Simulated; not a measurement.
{"formula": "Rb2NaAl6F21", "space_group": "C2", "property": "point defect", "of": {"defect": "Al on Na's site"}, "method": {"name": "r²SCAN supercell at one k-point, searched from several starting structures in PBEsol, corrected for its size, and set against HSE06's band edges", "program": "VASP 6.6.1, with our DFT code for the band edges and the permittivity, and pydefect 0.10.1 for the correction"}, "notes": ["The remaining notes are on the crystal's structure and ground state.", "The gap of a halide in r²SCAN is typically 25 to 35% too narrow, by our tests."], "caution": "Some of these results are doubtful; see the notes after them.", "values": {"host_band_gap_eV": 9.56, "stable_charges": [2, 0], "further_charges_may_be_stable": true, "transition_levels": [{"charges": "+2/0", "above_valence_band_eV": 7.58, "below_conduction_band_eV": 1.98}], "formation_energy_with_fermi_level_at_valence_band_top_eV": {"+2": -12.13, "+1": -4.18, "0": 3.04}, "formation_energy_with_fermi_level_in_mid_gap_eV": -2.57, "growth_for_these_energies": {"favours_the_defect": "most", "chemical_potentials_from_elements_at_0_K_eV": {"Al": 0.0, "Na": -1.3}, "in_equilibrium_with": ["elemental Al", "solid AlF₃ from the Materials Project", "solid Rb₂NaAl₃F₁₂ from the Materials Project", "solid RbAlF₄ from the Materials Project"]}, "opposite_growth": {"chemical_potentials_from_elements_at_0_K_eV": {"Al": -12.21, "Na": -5.11}, "in_equilibrium_with": ["F₂ gas at 1000 K and 1 bar", "solid AlF₃ from the Materials Project", "solid Na₅Al₃F₁₄ from the Materials Project"], "adds_to_formation_energy_eV": 8.4}, "capture_of_a_carrier": {"charge_before": 0, "captures": "hole", "zero_phonon_line_eV": 7.22, "relaxation_energy_eV": 2.35, "mean_phonon_energy_meV": 48, "huang_rhys_factor": 48.6, "classical_barrier_to_nonradiative_capture_eV": 2.52, "emission_peak_if_radiative_eV": 4.87, "emission_width_at_300_K_eV": 0.93}}, "structure": {"cell": {"a": 12.044, "b": 6.975, "c": 10.149, "beta": 113.2}, "sites": [["Rb", "4c", 0.1368, 0, 0.9067], ["Na", "2a", 0, 0.4787, 0], ["Al", "4c", 0.0635, 0.4651, 0.6909], ["Al", "4c", 0.1867, 0.2154, 0.31], ["Al", "4c", 0.1867, 0.716, 0.307], ["F", "2b", 0, 0.5127, 0.5], ["F", "4c", 0.0347, 0.6489, 0.2861], ["F", "4c", 0.0526, 0.2839, 0.3397], ["F", "4c", 0.1075, 0.2239, 0.1252], ["F", "4c", 0.1231, 0.4222, 0.8757], ["F", "4c", 0.1402, 0.717, 0.12], ["F", "4c", 0.1454, 0.9647, 0.3118], ["F", "4c", 0.1603, 0.2833, 0.6641], ["F", "4c", 0.1754, 0.6495, 0.712], ["F", "4c", 0.2308, 0.4656, 0.3133], ["F", "4c", 0.2305, 0.7045, 0.4989]], "relaxed_in": "r²SCAN", "starting_structure": "a measured one from the Crystallography Open Database"}, "ground_state": {"method": "r²SCAN", "program": "our DFT code", "energy_above_hull_meV_per_atom": 1, "magnetic_order": "none"}, "notes_on_the_results": {"notes": ["By its imaginary polar vibration the perfect crystal would distort at 0 K, and these numbers are for the undistorted form.", "Charges from +2 to 0 were calculated, in a supercell of 90 atoms whose images lie 10.1 Å apart. There, at one mean-value k-point, away from Γ, VASP relaxed eleven defect structures with PBEsol, and then, with r²SCAN, the best at each charge that the defect held. A relaxation stops, often at its first step in the second functional, once it is predicted to gain under 4 meV more in the first or 8 meV in the second, and that gain is counted. One that runs out of steps may have up to 50 meV left. The size correction (after Kumagai and Oba) uses a static permittivity taken as 4.8 to 11.6 by axis. In our DFT code's perturbation theory with r²SCAN a polar vibration is imaginary, at 26i cm⁻¹, so the crystal has no static permittivity of its own, and that vibration is taken as real and very soft.", "Aligned by the mean electrostatic potential, HSE06's valence-band top lies 1.14 eV below r²SCAN's, and its conduction-band bottom 0.19 eV above r²SCAN's, whose gap is 8.24 eV with the supercell's settings. Unless it is said below, a deep level stays put while those edges move, so its depth changes by that edge's shift.", "The level (+2/0) takes more than one electron at once (negative U), and there the charge +1 lies 0.37 eV higher.", "At a charge of +2, it has 6 F at 1.85 Å, where Na had 6 F at 2.27 to 2.34 Å. At a charge of 0, it has 4 F at 2.03 to 2.46 Å, where Na had 6 F at 2.27 to 2.34 Å (of which 2 F are now 2.81 to 2.92 Å away), and lies 0.3 Å off the site.", "These energies put the crystal 1 meV per atom above its competing phases of other formulas, which is within the functional's error, so it is taken as level with them, which narrows the chemical potentials' range or fixes them.", "At a charge of 0 the defect can capture a hole from the valence-band top, which frees 7.22 eV. The atoms then move, by 4.2 amu^½ Å in mass-weighted distance, and give 2.35 eV to phonons, so the emission peaks at 4.87 eV. Of that relaxation, 0.70 eV is the correction for the cell's size, mostly for the ions' polarisation beyond it. The motion and its forces are only those within the cell. By the forces that set off that motion, the phonons' mean energy is 48 meV, and so the Huang–Rhys factor is 49. That makes the band 0.79 eV wide at half its height in the cold, and 0.93 eV at 300 K. The two states' parabolas cross 2.5 eV up, which is the classical barrier to capture without light. Any error in HSE06's gap passes into these energies. This capture is at the level (+1/0), 7.22 eV above the valence-band top and 2.35 eV below the conduction-band bottom. That isn't among the levels above, since the state at a charge of +1 misses being stable by 0.37 eV where it comes nearest. In that state, with one unpaired electron and 60% of the atoms' spin on one Al, it has 4 F at 1.82 to 2.06 Å, where Na had 6 F at 2.27 to 2.34 Å (of which 2 F are now 2.57 to 2.86 Å away), and lies 0.4 Å off the site. Stiff modes rule the phonons' mean energy, so the Huang–Rhys factor is a lower bound. The hole is taken from its band's edge, though by this method it first traps itself in this crystal, by 1.97 eV, which would lower the zero-phonon line by as much. In our tests in GaN, this method's emission peaks were 0.15 to 0.9 eV too low.", "No run was made at a negative charge, since the search stops where PBEsol shows no level of the defect's own for more electrons, so such a state isn't ruled out.", "F₂ is taken as no richer than at 1000 K and 1 bar, and all else is at 0 K. With the Fermi level less than 6.07 eV above the valence-band top its energy is below zero, so it would form until it had pushed the Fermi level back.", "Only the nearest neighbours are listed, so longer bonds may be left out. HSE06 often makes so wide a gap too narrow, by a few tenths of an eV or, in the widest, by over 2 eV, so levels may lie further from one edge or both than is given, and one just inside the true gap may be missed. The edges' error also passes into the formation energies of charged states, and of those with a shallow or localised carrier."], "on_the_method": {"known_error": "This sort of defect wasn't checked systematically, but donors' levels deeper than 0.1 eV were 0.4 eV from measured ones on average, and anion vacancies' 0.6 eV; formation energies were 0.5 eV off for Schottky and Frenkel pairs, nearly all in halides, and a like calculation of neutral oxygen vacancies was 0.8 eV off."}}, "run_times": {"this_property": ["Our DFT code, r²SCAN single point (30 atoms, 24 k-points): 17 s on 4 vCPUs (Intel Xeon).", "Our DFT code, HSE06 single point with band energies (30 atoms, 15 k-points, bands at 1 k-point): 96 s on 16 vCPUs (AMD EPYC).", "Our DFT code, r²SCAN single point with band energies (30 atoms, 63 k-points, bands at 4 k-points): 12 s on 16 vCPUs (AMD EPYC).", "Our DFT code, r²SCAN DFPT Γ-point phonons, permittivity and Born charges with their ground state (30 atoms, 24 k-points, further k-points of its own for the field's response): 72 s on 16 vCPUs (AMD EPYC).", "pydefect, finite-size charge corrections, 10 runs: 2 to 3 s each on 4 vCPUs (AMD EPYC), summing to 21 s.", "Its runs, timed or not, include those on the perfect crystal, and any on an element, but not those behind its hull of competing phases."]}}